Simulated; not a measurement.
{"property": "how strain changes a hop's barrier", "host": "β-Ga2O3", "formula": "Ga2O3", "defect": "an interstitial Pd", "symbol": "Pd_i", "method": "Plane-wave PAW DFT, in a supercell of 170 sites with one k-point away from Γ, Gaussian smearing of 0.01 eV and no symmetry, at 0 K and without vibrations, dispersion or spin–orbit coupling. The starts are the lowest form and the highest saddle of the lowest path for long-range travel that a search with elastic bands had found in r²SCAN, without strain and with an older build. r²SCAN relaxed the atoms to 0.005 eV/Å without strain, and to 0.01 at each strain of the series. The saddle, to twice those forces, came from a minimum-mode search that tested its curvature and order once but not its ends, and was mostly followed by relaxations across that mode and our own Newton steps along it. HSE06 and PBEsol each moved the atoms again, without strain. Each method has its own lattice and elastic constants, and its cutoff's middle is 570 eV in r²SCAN, 510 eV in HSE06 and 510 eV in PBEsol. Each relaxed cell was searched for lower electronic states. A strained one starts from the unstrained structure and magnetic order, so another form may come lower under strain. Dipoles come from the stress less the perfect supercell's, averaged over the defect's own symmetry. Charged formation energies have Kumagai and Oba's correction, with r²SCAN's static permittivity and its slope in the strain. Their dipoles take the band edge's own slope, in place of the program's estimated offset. A barrier is a plain difference of energies.", "known_error": "This kind missed its check against measurements. The main methods missed five measured migration volumes, all small, by 93% of their mean size on average. Only one was in a host with a gap, germanium, where r²SCAN has the right sign but over twice the size. No saddle's anisotropy was checked. A migration volume can depend on the supercell's size, mostly in oxides and Ge. In r²SCAN a larger supercell changed 13 of 77 migration volumes by over 10% and 0.5 Å³, with a median of 19% among those. Ten of them were among the 32 in oxides, and two among the five in Ge.", "definitions": "Strain and stress are positive in tension. The conventional cell's a lies along x and its b in the plane of x and y, and tensors are listed as xx, yy, zz, yz, xz and xy. The elastic dipole is minus the formation energy's slope in the strain, with the atoms' chemical potentials fixed. The relaxation volume is that energy's slope in the pressure, where 1 Å³ is 6.24 meV/GPa. It's the crystal's change of volume at a fixed number of sites. An atom's listed neighbours are only its nearest, and may leave out bonds that are over about a tenth longer. A charged defect's values depend on where its electrons go, and have the Fermi level tied to the valence band's top unless they name the conduction band. Where a strain splits either edge, dipoles and slopes take its mean. The barrier is the saddle's energy over the lowest form's, which needn't lie beside it, and leaves out the defect's formation. The migration dipole is the saddle's less the mean over the lowest form's orientations, and a positive migration volume means that pressure raises the barrier. Under biaxial strain the crystal is a film on the named plane with a free face, and under uniaxial stress a bar along the named direction with free sides, both by linear elasticity.", "notes": ["Another saddle on the path lay within 0.15 eV of this one, and could become the highest under strain.", "This charge needn't be the stable one at a given Fermi level.", "The series changes the barrier by more than the margin at which the search met another form. No such rival was strained, so at the larger strains this needn't be the barrier to travel.", "Without strain, one such path runs only along one line, or any equivalent one, and the search found none as low that spreads further.", "At some strains the program doubted the state or energy of the saddle (changed_orbitals)."], "host_crystal": {"space_group": "C2/m", "a_b_c_Å": {"r²SCAN": [12.256, 3.04, 5.809], "HSE06": [12.279, 3.042, 5.808], "PBEsol": [12.279, 3.047, 5.81]}, "β_in_r²SCAN_degrees": 103.8, "volume_per_atom_Å3": {"r²SCAN": 10.51, "HSE06": 10.53, "PBEsol": 10.56}, "bulk_modulus_GPa": {"r²SCAN": 181, "HSE06": 181, "PBEsol": 168}, "elastic_constants_in_r²SCAN_GPa": {"C11": 243, "C12": 126, "C13": 138, "C15": -20, "C22": 355, "C23": 84, "C25": 13, "C33": 355, "C35": 9, "C44": 55, "C46": 19, "C55": 74, "C66": 99}, "band_gap_eV": {"r²SCAN": 3.02, "HSE06": 4.19, "PBEsol": 2.23}, "gap_under_pressure_meV_per_GPa": {"r²SCAN": 45.0, "HSE06": 46.3, "PBEsol": 45.6}}, "lowest_form": {"charge": 2, "net_spin_μB": 0, "structure_in_r²SCAN": {"point_group_within_0.1_Å": "-1", "in_words": "One Pd lies between the sites, with 2 O at 1.95 Å, 2 O at 2.11 Å, 2 Ga at 2.49 Å and 2 Ga at 2.71 Å. The host's other largest moves are O by 0.55 Å, O by 0.54 Å, O by 0.45 Å and O by 0.45 Å.", "nearest_atoms_Å": ["Pd 0.00 0.00 0.00", "O 1.63 -0.89 -0.57", "O -1.63 0.89 0.57", "O -0.99 -1.80 0.47", "O 0.99 1.80 -0.47", "Ga 1.89 -0.83 1.40", "Ga -1.88 0.83 -1.40", "Ga -1.74 -0.74 1.94", "Ga 1.74 0.74 -1.94"]}, "Bader_charges_and_volumes_in_r²SCAN": "Pd +0.76 e and 13.0 Å³; the perfect host's Ga +1.99 e and 7.7 Å³; the perfect host's O -1.33 e and 12.4 Å³", "elastic_dipole_eV": {"r²SCAN": [18.3, 14.6, 22.2, -3.4, 1.9, -7.6], "HSE06": [19.0, 15.4, 21.8, -4.1, 2.6, -7.9], "PBEsol": [16.5, 13.5, 21.4, -3.2, 1.5, -6.8]}, "relaxation_volume_Å3": {"r²SCAN": 16.3, "HSE06": 16.6, "PBEsol": 16.2}, "relaxation_volume_with_the_Fermi_level_at_the_conduction_band_Å3": {"r²SCAN": 30.7, "HSE06": 31.5, "PBEsol": 30.8}}, "saddle": {"charge": 2, "net_spin_μB": 0, "structure_in_r²SCAN": {"point_group_within_0.1_Å": "1", "in_words": "One Pd lies between the sites, with 4 O at 2.01 to 2.25 Å, 1 Ga at 2.43 Å, 1 Ga at 2.61 Å and 1 Ga at 2.77 Å. One Ga lies between the sites, with 4 O at 1.79 to 1.94 Å. A site of Ga, which in the perfect crystal has 4 neighbours at a mean 1.84 Å, is empty, with 4 O at 1.88 to 1.98 Å from its middle. The host's other largest moves are O by 0.33 Å and O by 0.32 Å. The largest moments, in μB, are 0.11 on O.", "nearest_atoms_Å": ["Ga -1.13 0.43 0.21", "Pd 1.18 -0.79 0.11", "O -1.13 1.97 -0.70", "O 0.11 0.42 1.55", "O -1.14 -1.20 -0.66", "O -3.07 0.38 0.27", "O 1.47 0.26 -1.57", "O 3.15 -1.21 0.21", "O 0.43 -2.50 1.38", "Ga -0.15 -2.76 -0.42", "Ga 3.36 0.43 -1.06"]}, "Bader_charges_and_volumes_in_r²SCAN": "Pd +0.81 e and 13.5 Å³; Ga +1.92 e and 7.5 Å³", "elastic_dipole_eV": {"r²SCAN": [26.0, 17.6, 19.2, 1.7, -3.1, -2.1], "HSE06": [26.2, 18.3, 18.2, 1.5, -2.9, -2.6], "PBEsol": [22.9, 17.3, 18.8, 2.2, -3.0, -2.6]}, "relaxation_volume_Å3": {"r²SCAN": 19.2, "HSE06": 19.2, "PBEsol": 19.2}, "relaxation_volume_with_the_Fermi_level_at_the_conduction_band_Å3": {"r²SCAN": 33.6, "HSE06": 34.0, "PBEsol": 33.8}}, "hop": {"largest_moves_between_its_ends": "Pd by (-0.6, -0.5, -0.9) Å and Ga by (-0.7, 0.1, 0.8) Å", "barrier_eV": {"r²SCAN": 1.09, "HSE06": 1.07, "PBEsol": 1.13}, "migration_dipole_eV": {"r²SCAN": [7.7, 3.0, -3.1, 1.7, -5.0, -2.1], "HSE06": [7.2, 2.9, -3.6, 1.5, -5.6, -2.6], "PBEsol": [6.4, 3.8, -2.6, 2.2, -4.5, -2.6]}, "migration_volume_Å3": {"r²SCAN": 2.9, "HSE06": 2.5, "PBEsol": 3.0}, "slopes_of_the_barrier": {"meV_per_%_of_biaxial_strain": {"(0 0 1)": {"r²SCAN": -118, "HSE06": -115, "PBEsol": -111}}, "meV_per_%_of_strain_under_uniaxial_stress": {"[1 0 0]": {"r²SCAN": -60, "HSE06": -56, "PBEsol": -46}}}, "classical_rates_with_an_assumed_prefactor_of_1e13_per_s": {"at_400_°C": {"log10_of_hops_per_s": {"r²SCAN": 4.8, "HSE06": 5.0, "PBEsol": 4.6}, "factor_at_1_GPa_of_pressure": {"r²SCAN": 0.73, "HSE06": 0.76, "PBEsol": 0.73}, "range_of_the_methods_in_decades": 0.4}, "at_1000_°C": {"log10_of_hops_per_s": {"r²SCAN": 8.7, "HSE06": 8.8, "PBEsol": 8.5}, "factor_at_1_GPa_of_pressure": {"r²SCAN": 0.85, "HSE06": 0.87, "PBEsol": 0.84}, "range_of_the_methods_in_decades": 0.2}}}, "agreement_of_the_methods": "Each of the defect's volumes and slopes has 3 methods. Of the 7 that aren't close to zero, they agree on every sign, and their range is a median 3% of the largest size.", "series_in_r²SCAN": {"hydrostatic_pressure": {"volume_change_%": [-1.5, 0.0, 1.5], "pressure_GPa": [2.8, 0.0, -2.63], "lowest_form": {"mean_distance_from_Pd_to_its_4_nearest_O_Å": [2.026, 2.026, 2.027]}, "saddle": {"mean_distance_from_Pd_to_its_4_nearest_O_Å": [2.098, 2.11, 2.116]}, "barrier_eV": [1.141, 1.089, 1.043]}, "biaxial_strain_on_(0 0 1)": {"strain_%": [-2.0, -1.0, 0.0, 1.0, 2.0], "stress_GPa": [-6.97, -3.54, 0.0, 3.55, 7.05], "volume_change_per_unit_strain": 1.37, "lowest_form": {"mean_distance_from_Pd_to_its_4_nearest_O_Å": [2.018, 2.022, 2.026, 2.03, 2.033]}, "saddle": {"mean_distance_from_Pd_to_its_4_nearest_O_Å": [2.09, 2.098, 2.11, 2.127, 2.134]}, "barrier_eV": [1.296, 1.204, 1.089, 0.975, 0.882]}, "uniaxial_stress_along_[1 0 0]": {"strain_%": [-1.0, 0.0, 1.0], "stress_GPa": [-1.54, 0.0, 1.56], "volume_change_per_unit_strain": 0.38, "lowest_form": {"mean_distance_from_Pd_to_its_4_nearest_O_Å": [2.022, 2.026, 2.031]}, "saddle": {"mean_distance_from_Pd_to_its_4_nearest_O_Å": [2.102, 2.11, 2.121]}, "barrier_eV": [1.15, 1.089, 1.031]}}, "run_times": ["r²SCAN relaxation and search for lower states of the perfect supercell, in the DFT code (170 atoms): 139 s on 8 vCPUs (AMD EPYC).", "r²SCAN relaxation and search for lower states, in the DFT code (171 atoms): 745 s on 8 vCPUs (Intel Xeon).", "r²SCAN relaxations and searches for lower states under strain of the perfect supercell, in the DFT code, 3 runs (170 atoms): 254 to 506 s each on 8 vCPUs (AMD EPYC).", "r²SCAN relaxations and searches for lower states under strain, in the DFT code (171 atoms): 5,608 s on 8 vCPUs (Intel Xeon).", "r²SCAN saddle search and search for lower states, in the DFT code (171 atoms): 8,242 s on 8 vCPUs (Intel Xeon).", "r²SCAN saddle searches and searches for lower states under strain, in the DFT code (171 atoms): 35,470 s on 8 vCPUs (Intel Xeon).", "HSE06 relaxation and search for lower states of the perfect supercell, in the DFT code (170 atoms): 29 s on one H200.", "HSE06 relaxation and search for lower states, in the DFT code (171 atoms): 1,189 s on 16 vCPUs (Intel Xeon).", "HSE06 saddle search and search for lower states, in the DFT code (171 atoms): 2,611 s on 16 vCPUs (Intel Xeon).", "PBEsol relaxation and search for lower states of the perfect supercell, in the DFT code (170 atoms): 99 s on 8 vCPUs (AMD EPYC).", "PBEsol relaxation and search for lower states, in the DFT code (171 atoms): 157 s on 8 vCPUs (Intel Xeon).", "PBEsol saddle search and search for lower states, in the DFT code (171 atoms): 1,513 s on 8 vCPUs (Intel Xeon)."]}